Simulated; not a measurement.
{"formula": "Na2SnAs2Se6", "space_group": "P-3", "property": "refractive index and optical absorption", "method": {"name": "r²SCAN+rVV10 by independent particles, moved to HSE06's gap, without excitons, local fields, phonons or spin–orbit coupling", "program": "dft", "known_error": "In our tests on 54 crystals with direct gaps over 1.2 eV, it missed the refractive index measured below the gap by 3% on average, while Abbe numbers were about a quarter too high, and absorption near the edge was often only half the measured."}, "notes": ["Local fields, which are strong in a molecule or a molecular ion, would lower the index most along its bonds, and can halve the birefringence.", "Coordinates of k are in the reciprocal axes of the conventional cell."], "caution": "Some of these results are doubtful; see the notes after them.", "structure": {"cell": {"a": 6.895, "c": 6.801}, "sites": [["Na", "2d", "1/3", "2/3", 0.4044], ["Sn", "1a", 0, 0, 0], ["As", "2d", "1/3", "2/3", 0.9389], ["Se", "6g", 0.0732, 0.3389, 0.7543]], "relaxed_in": "r²SCAN+rVV10", "starting_structure": "a calculated one, made by putting other elements into a structure from the Materials Project or the Crystallography Open Database and relaxing it with the learned potential PET-OMat"}, "values": {"refractive_index_at_long_wavelengths": 2.88, "electronic_permittivity": 8.3, "refractive_index_at_589_nm": 3.32, "refractive_index_at_589_nm_by_polarisation": {"across c": 3.52, "along c": 2.89}, "birefringence_at_long_wavelengths": 0.369, "birefringence_at_589_nm": 0.628, "abbe_number": null, "onset_of_direct_absorption_at_1_per_μm_eV": 1.64, "onset_above_band_gap_eV": 0.66, "onset_of_direct_absorption_at_10_per_μm_eV": 2.45, "direct_absorption_at_589_nm_per_μm": 6.0, "efficiency_of_an_ideal_solar_cell_0.5_μm_thick_by_direct_absorption_percent": 16.0}, "ground_state": {"method": "r²SCAN+rVV10", "program": "dft", "energy_above_hull_meV_per_atom": 4, "magnetic_order": "none"}, "notes_on_the_results": {"notes": ["Every transition is moved up by 0.33 eV, which makes the least direct gap 1.53 eV, as in HSE06. The band gap in HSE06 is 0.98 eV, and without phonons nothing is absorbed between the two.", "The transition across r²SCAN+rVV10's least direct gap, at a point near k = (0.06, 0, 0), is weak: its Kane energy 2|p|²/m is 0.20 eV, as a mean over polarisations (0.02 across c and 0.57 along c). The first transition at that point whose mean Kane energy is 1 eV or more lies 0.34 eV higher.", "Some polarisation reaches 1 per μm at 1.53 eV, and at 1.67 eV all of them do, a spread of 0.14 eV. By axis, it is first reached at 1.67 eV across c and 1.53 eV along c.", "Up to 9 eV, the mean ε₂, smoothed by 0.1 eV, has peaks of 3.8 at 2.7 eV, 14 at 4.1 eV and 7.7 at 5.9 eV.", "Light of 589 nm lies above the direct gap, so the index there is the real part of a complex one, which we haven't tested and which can change fast with the wavelength. The mean index rises by 0.1981 from 656 to 486 nm, for an Abbe number of 11.7, which doesn't count, since the crystal absorbs at or near those wavelengths.", "Sunlight (AM1.5G) offers 49.1 mA/cm² above the band gap of 0.98 eV, of which a film 500 nm thick on a mirror, with no reflection at its front, absorbs 25.6 by direct transitions. With only the radiative loss of a perfect absorber with that gap, a film's efficiency would be 16.0%. With so indirect a gap a real film also absorbs with a phonon's help, as silicon does, and could be far more efficient.", "Spin–orbit coupling, which is left out, narrows the least direct gap by 0.08 eV, and may move the onsets by as much.", "The onsets share the error of HSE06's gap. In our tests on 27 semiconductors to which it gave under 1 eV, HSE06 missed the measured gap by 0.2 eV on average.", "The remaining notes are on the crystal's structure and ground state.", "At its size, the gap in r²SCAN+rVV10 is typically 20 to 40% too narrow, by our tests, and can be under half the real one."]}, "run_times": {"this_property": ["HSE06 single point with band energies (11 atoms, 4×4×4 k-mesh, bands at 2 k-points): 85 s on 16 vCPUs (Intel Xeon).", "r²SCAN+rVV10 single point with independent-particle optics (11 atoms, 5×5×5 k-mesh, 131 bands, k·p interpolation between the k-points): 98 s on 4 vCPUs (Intel Xeon).", "r²SCAN+rVV10 single point with independent-particle optics (11 atoms, 5×5×5 k-mesh, 1 k-point for the optics, 17 empty bands): 57 s on 4 vCPUs (Intel Xeon).", "Together these used 33 vCPU-minutes."]}}